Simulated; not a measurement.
{"formula": "Cu2NiS3", "space_group": "Imm2", "property": "magnetocrystalline anisotropy and orbital moments", "method": {"name": "r²SCAN with spin–orbit coupling, in the projected form, by second variation, summed by tetrahedra", "program": "dft", "known_error": "On 20 ferromagnetic metals in our tests, given their measured structures and orders, it had the measured easy direction for 16 and the anisotropy constant within a factor of two for 10, but another order can reverse its sign. r²SCAN has no unique form for spins that can tilt. On 60 random magnets with small cells, in the DFT code but with smearing, older PAW data and coarser k-meshes, the spin–orbit part in its multicollinear form, which we trust less, differed from the projected form's by a median of 21%, and had the other sign for 6. In the projected form, second variation came within 10% of self-consistent runs for 56 of the 58 of those that had both."}, "notes": ["In the calculated order, spins are opposed in all of the Ni–Ni pairs at 3.63 Å and in none at 5.19 Å. The real crystal's pattern can be another.", "The anisotropy is for 0 K, and includes the dipolar energy. We haven't tested the orbital moments against measurements.", "An element's sites are numbered as they come in the structure.", "The remaining notes are on the crystal's structure and ground state.", "Without a U, r²SCAN can turn an insulating sulfide or selenide with moments into a metal, as r²SCAN did GaV₄S₈ in our tests, though most such metals had no gap in HSE06 either.", "r²SCAN can give a metal moments that are too large, or that the real one lacks, and can choose the wrong order."], "caution": "The crystal's structure or ground state is in some doubt; see the notes after the results.", "values": {"anisotropy_constant_MJ_per_m3": 0.14, "anisotropy_energy_meV_per_magnetic_atom": 0.091, "easy_axis": "[−0.92 1 0]", "hard_axis": "[1 0.10 0]", "direction_is_clear_of_the_k_point_error": true, "orbital_moments_μB": {"spins along [−0.92 1 0]": {"Ni": 0.067}, "spins along c": {"Ni": 0.068}}}, "structure": {"cell": {"a": 3.628, "b": 10.806, "c": 5.186}, "sites": [["Cu", "4d", 0, 0.3322, 0], ["Ni", "2a", 0, 0, 0.0056], ["S", "2b", 0, 0.5, 0.7393], ["S", "4d", 0, 0.1614, 0.7553]], "relaxed_in": "r²SCAN", "starting_structure": "a calculated one from the Alexandria database"}, "ground_state": {"method": "r²SCAN", "program": "dft", "energy_above_hull_meV_per_atom": 22, "magnetic_order": "antiferromagnetic"}, "notes_on_the_results": {"notes": ["Spin–orbit coupling is added to the collinear state by second variation. In r²SCAN the spin moments within atomic spheres are Ni ±0.97, S2 ±0.07 μB.", "The easiest direction is [−0.92 1 0]. Spins along c cost 0.091 meV per magnetic atom more, and along [1 0.10 0], the hardest, 0.141. The barrier between the first two is K = 0.143 MJ/m³, to within about 0.012 from the k-points and how they are summed. The order has less symmetry than the crystal, and this is for the domain whose spins are reversed by the shortest step along [1 −1 1] and kept by that along [111].", "In meV per magnetic atom, the energy along c less that along [−0.92 1 0] is made of +0.092 from spin–orbit coupling in second variation with smearing, −0.001 from removing the smearing and +0.000 from the dipolar fields between the atoms (without a sample's shape). Half the change in each element's spin–orbit energy is Cu −0.016, Ni +0.112, S −0.001. That splits what two elements cause together equally between them, and would add up to the first part if second order were exact.", "Orbital moments are means over a site's atoms, projected on orthogonalised (Löwdin) atomic orbitals, in second variation, and positive where parallel to the atom's spin.", "The dipolar part is summed over the spin density of the run without spin–orbit coupling. It leaves out each atom's field on itself, taking an atom to be all the points that lie nearest to it.", "In its projected form, r²SCAN sees the spin density only along the direction that is being tested, so a tilt of the spins away from that direction has no exchange field.", "The finest k-mesh has 1,568 points. The directions' energies are summed on it by tetrahedra, which have no smearing but converge more slowly with the k-mesh. The density, the spin and orbital moments and the elements' shares have a Gaussian smearing of 0.1 eV. The PAW data and the cutoff, of 528 eV, are the defaults of the DFT code.", "The remaining notes are on the crystal's structure and ground state.", "In its magnetic order, a distortion strains the crystal by up to 0.3%, which is averaged out in the structure that is given."]}, "run_times": {"this_property": ["r²SCAN single point (12 atoms, 196 k-points, spin-polarised): 40 s on 8 vCPUs (Intel Xeon).", "NumPy and SciPy, dipolar sum over the spin density: 6 s on 8 vCPUs (Intel Xeon).", "r²SCAN single point with force-theorem magnetic anisotropy, continued from the converged state (12 atoms, 196 k-points, 1,568-point k-mesh for the non-self-consistent bands, spin-polarised): 10 min on 8 vCPUs (Intel Xeon).", "Together these used 90 vCPU-minutes."]}}